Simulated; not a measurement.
{"formula": "VOF2", "space_group": "P2_1/c", "property": "band gap", "method": {"name": "HSE06, without phonons or spin–orbit coupling", "program": "dft", "known_error": "In our tests on seven magnetic oxides of Ti or V, HSE06's gap was 0.9 to 2.2 eV wider than the measured one."}, "notes": ["Excitations within a partly filled d shell can absorb light far below this gap.", "Coordinates of k are in the reciprocal axes of the conventional cell.", "The remaining notes are on the crystal's structure and ground state.", "r²SCAN+U can choose the wrong magnetic order, or give one to a crystal that really has none.", "A U can give moments to a compound with one d electron that really has none, as it does the metal SrVO₃, and VO₂, whose ions really pair."], "caution": "The crystal's structure or ground state is in some doubt; see the notes after the results.", "structure": {"cell": {"a": 5.275, "b": 5.094, "c": 7.361, "beta": 93.58}, "sites": [["V", "4e", 0.2498, 0.2309, 0.2113], ["O", "4e", 0.2502, 0.1645, 0.9978], ["F", "4e", 0.0638, 0.5676, 0.7964], ["F", "4e", 0.4386, 0.558, 0.2036]], "relaxed_in": "r²SCAN+U (U = 1 eV on V)", "starting_structure": "a calculated one from the Alexandria database"}, "values": {"band_gap_eV": 3.69, "gap_type": "direct", "valence_top_at": "zone-boundary point k = (0.5, 0.5, 0)", "conduction_bottom_at": "zone-boundary point k = (0.5, 0.5, 0)", "least_direct_gap_eV": 3.69, "sizes_of_the_largest_moments_within_atomic_spheres_μB": {"V": 0.74, "O": 0.12}}, "ground_state": {"method": "r²SCAN+U", "program": "dft", "energy_above_hull_meV_per_atom": 27, "band_gap_eV": 1.98, "magnetic_order": "antiferromagnetic"}, "notes_on_the_results": {"notes": ["The remaining notes are on the crystal's structure and ground state.", "The crystal lies 27 meV per atom above another structure of this formula, one from our own calculations in space group Cc."]}, "run_times": {"this_property": ["HSE06 single point with band energies (16 atoms, 32 k-points, bands at 1 k-point, spin-polarised): 33 s on 16 vCPUs (Intel Xeon)."]}}